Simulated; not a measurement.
{"formula": "ScAg4", "space_group": "I4/m", "property": "optical response and colour of a metal", "method": {"name": "r²SCAN", "program": "dft", "known_error": "In our tests on 21 metals, its reflectance near 633 nm missed the measured one by 4 percentage points in the median, but by 19 to 28 in copper, TiN and AuAl₂, and in an earlier test by 38 in VN."}, "notes": ["The spectrum is that of independent particles, without local fields or spin–orbit coupling. The free electrons' damping isn't calculated, but taken as 0.1 eV. The transitions between bands are smeared by 0.1 eV, and their lifetimes, which would smooth peaks and dips, are left out.", "A reflectance is a flat surface's at normal incidence, and the colour is that of its mirror reflection in daylight. They and ε are means over polarisations. The film is free-standing and has that mean ε, and the sunlight is AM1.5G. The sphere is far smaller than the wavelength, and a value for a range is a mean over photon energy. The dip is the lowest clear local minimum from 390 to 750 nm, and its place is only rough.", "r²SCAN puts the filled d bands of Ag too high, so any transitions from them begin too low, in a true metal by some tenths of an eV.", "The lowest plasmon is taken as the first energy at which ε₁ rises through zero with an ε₂ under 2, or under 5 if that zero is sharp. The strongest peak of energy loss can lie far higher. Over 8 eV ε₁ often grazes zero, so the plasmon can be many eV wide, and another zero could have counted. Its energy hasn't been tested against measurement."], "values": {"unscreened_plasma_energy_of_free_electrons_eV": 4.42, "polarisation_of_plasmon_and_onset": "none, as they are those of the mean ε", "lowest_plasmon_eV": 9.2, "interband_onset_eV": null, "reflectance_percent": {"450 nm": 49, "550 nm": 57, "633 nm": 59, "650 nm": 60}, "permittivity_at_633_nm": {"ε1": -5.0, "ε2": 20}, "dip_in_reflectance": {"wavelength_nm": 440, "reflectance_percent": 48}, "interband_ε2": {"0.5 eV": 13, "0.75 eV": 10, "1 eV": 15, "1.25 eV": 40, "1.5 eV": 38, "2 eV": 19, "3 eV": 13, "5 eV": 5.6}, "plasmonic_quality_−ε1/ε2_at_633_nm": 0.25, "colour_CIELAB": {"L*": 80, "a*": -2, "b*": 7, "C*": 7}, "sunlight_absorbed_by_an_opaque_piece_percent": 42, "daylight_through_a_10_nm_film_percent": 24, "width_of_hyperbolic_range_eV": 0.0, "absorption_of_a_small_sphere_in_water_um2_per_um3": {"400 to 700 nm": 17, "700 to 1350 nm": 3.7}, "mean_interband_ε2_from_800_to_2500_nm": 24}, "structure": {"cell": {"a": 6.603, "c": 4.071}, "sites": [["Sc", "2a", 0, 0, 0], ["Ag", "8h", 0.1997, 0.4003, 0]], "relaxed_in": "r²SCAN", "starting_structure": "a measured one from the Crystallography Open Database"}, "ground_state": {"method": "r²SCAN", "program": "dft", "energy_above_hull_meV_per_atom": 0, "magnetic_order": "none"}, "notes_on_the_results": {"notes": ["The free electrons' plasma energy is 4.42 eV (4.4 across c and 4.5 along c). The mean ε₁ first rises through zero at 0.81 eV, but with an ε₂ of 14 that is too damped to count as a plasmon. The lowest zero that is sharp, or has little loss, is the plasmon at 9.20 eV.", "Up to 8 eV, the mean ε₂ of the transitions between bands has local peaks of 48 at 1.4 eV and 6.2 at 5.7 eV. It is already over 1 at 0.3 eV, the lowest energy that is looked at, so no onset is given. A clear window, in which it stays under 1 just above the plasmon, is looked for only where the plasmon lies under 5 eV.", "At 633 nm, depending on the polarisation, it reflects 58% across c and 61% along c, a contrast of 3 points.", "Between 0.5 and 5 eV, a small sphere of it in water absorbs with its most prominent peak at 4.56 eV, where its cross-section for each volume is 94 μm² per μm³ and ε is −2.4 + 4.7i for the polarisation that absorbs most. The sphere's plasmon needs ε₁ near −3.5 and a small ε₂.", "From 5.19 eV to 5.67 eV, ε₁ is negative for one polarisation and positive for another, and that is the widest of several such stretches. But to count as hyperbolic it has to be larger in size than ε₂ in both, and no such range is 0.05 eV wide. Within that stretch it comes nearest at 5.32 eV, where ε is −0.74 + 4.7i across c and 0.69 + 4.4i along c."]}, "run_times": {"this_property": ["r²SCAN single point with independent-particle optics (5 atoms, 768 k-points, 32 empty bands): 9.3 min on 4 vCPUs (AMD EPYC)."]}}